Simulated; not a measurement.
{"formula": "Y3MgRuIr2Zn2", "space_group": "Amm2", "property": "surface energy and work function", "of": {"face": "(0 3 1)", "terminations": ["half a plane of Zn, with Y at 0.26 Å beneath it as cut", "half a plane of Zn, with MgZn at 0.92 Å beneath it as cut"]}, "method": {"name": "r²SCAN on a slab", "program": "dft", "known_error": "In our r²SCAN tests on four faces of Fe and Ni, work functions were 0.25 to 1.0 eV too low, and Fe's mean surface energy matched measurement; other magnets' are untested."}, "notes": ["The slab was started in the crystal's magnetic order, and no other was tried at the face.", "The surface stress is rough: in our test on one face of a metal, it went from 0.8 to 1.9 N/m with the mesh and the thickness.", "The cut leaves half of one plane on each side, and a face that ends in a whole plane can have very different values.", "The slab's two sides differ, so its energy and stress are their means, and any pair of numbers is in the order of the terminations.", "The slab is bare and stoichiometric. A learned potential (PET-OMat) chose its cut and starting positions, from which r²SCAN relaxed it, with its middle held. A reconstruction may have been missed, and no other thickness was tried.", "The values leave out spin–orbit coupling."], "caution": "The crystal's structure or ground state is in some doubt; see the notes after the results.", "structure": {"cell": {"a": 3.899, "b": 12.443, "c": 7.163}, "sites": [["Y", "2a", 0, 0, 0], ["Y", "4d", 0, 0.2087, 0.3997], ["Mg", "2b", 0.5, 0, 0.3594], ["Ru", "2a", 0, 0, 0.617], ["Ir", "4e", 0.5, 0.1673, 0.1042], ["Zn", "4e", 0.5, 0.1247, 0.7229]], "relaxed_in": "r²SCAN", "starting_structure": "a calculated one from the Open Quantum Materials Database", "slab": {"atoms": 72, "thickness_A": 14.4, "surface_cell": {"a": 3.9, "b": 24.83, "gamma": 90.0}}}, "values": {"mean_surface_energy_J_per_m2": 1.43, "work_function_eV": [2.92, 4.04], "mean_tensile_surface_stress_averaged_over_directions_N_per_m": 1.6, "outer_atoms_move_out_from_slab_middle_A": [{"Zn": -0.09}, {"Zn": -0.26}]}, "ground_state": {"method": "r²SCAN", "program": "dft", "energy_above_hull_meV_per_atom": 37, "magnetic_order": "antiferromagnetic", "kind_of_order_is_decided_in_this_method": false}, "notes_on_the_results": {"notes": ["The cut breaks 14.5 Y–Zn (3.11 to 3.20 Å), 8.3 Y–Ir (2.89 to 2.95 Å), 8.3 Y–Mg (3.23 to 3.26 Å), 4.1 Ir–Zn (2.72 to 2.78 Å), 4.1 Y–Y (3.69 Å), 2.1 Mg–Ir (2.77 Å), 2.1 Ru–Zn (2.60 Å), 2.1 Y–Ru (3.03 Å), 1.0 Mg–Zn (3.03 Å) and 1.0 Zn–Zn (3.10 Å) bonds per nm², for the two new faces together.", "Another cut of this face gives 1.37 J/m², as the mean of its two sides.", "The remaining notes are on the crystal's structure and ground state.", "The magnetic order is undecided, since the lowest states are too close to rank with confidence. DFT often gives a metal weak moments that the real one lacks, so this one's may not be real."]}, "run_times": {"this_property": ["The learned potential PET-OMat, first guess at the structure, which DFT may not use (18 atoms): 8 s on 4 vCPUs (AMD EPYC).", "The learned potential PET-OMat, screening and relaxations of candidate slabs, 3 runs (at most 96 atoms): from 37 s (1 face) to 3.5 min (12 faces) on 16 vCPUs (AMD EPYC), summing to 5.7 min.", "r²SCAN relaxation in a fixed cell, 5 runs (spin-polarised, cell with vacuum): from 2.0 min (18 atoms, 60 k-points, 5 steps) to 21 min (72 atoms, 20 k-points, 5 steps) on 16 vCPUs (Intel Xeon), summing to 34 min.", "r²SCAN single point, 10 runs (spin-polarised): from 1.8 min (18 atoms, 112 k-points, cell with vacuum) to 29 min (72 atoms, 42 k-points, cell with vacuum) on 16 vCPUs, summing to 57 min.", "Together these used 26 vCPU-hours.", "These runs were for 5 cuts of its faces together."]}}